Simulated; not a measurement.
{"series": "recombinative desorption, as the site changes (reaction: Cl* + H* → HCl(g); crystal: Si; face: (001)-2×1; cover of the other sites: H; top layers: with its top three layers of Ge)", "what_changes": "the site", "about": "These values are gathered from the members' own records, and the series may have further members that aren't given here. A pair of members is compared in the methods that have both. The methods disagree on it if two put it in opposite orders, each by more than any stated margin, and it's otherwise too close to tell if one is within that margin. Signs are counted likewise. A percentage is null where the mean size is within the margin. Agreement between methods doesn't show that they're right.", "quantities": [{"quantity": "the barrier from the lowest earlier minimum on the surface to the saddle, in eV"}, {"quantity": "the largest rise on the whole way from the reactants to the products, any desorption included, in eV"}, {"quantity": "the reaction energy, in eV", "methods_and_checks": ["Plane-wave PAW DFT on slabs in the DFT code, with no zero-point terms. A learned potential proposed the structures, r²SCAN+rVV10 converged them, and any other method is a single point on those. This sort of step missed our check against measurements. Against 6 measured barriers to the desorption of H₂ from Si, Ge and diamond, and of HCl and HBr from Ge, with zero-point terms added and the lowest of our mechanisms for each, r²SCAN+rVV10 was off by 0.33 eV on average (15% of their mean size), and too high in 4. On the same structures the error was 0.34 eV (15%) in HSE06-D3(BJ), 0.43 eV (19%) in rev-vdW-DF2, 0.49 eV (21%) in RPBE. Of 8 differences over 0.3 eV between those cases, r²SCAN+rVV10 had the right sign in 8, and was off by 0.63 eV (39%) on average. Most of the references rest on desorption peaks with an assumed prefactor, and are uncertain by about 15%. The largest misses, on diamond, are each for one mechanism. RPBE has no dispersion term, so can put a state that dispersion binds, as it does a large adsorbed molecule, far too high. The methods' agreement is therefore also counted without it. A value “on a cluster” is a hybrid's on the slab, corrected to the named method on a cluster that is cut from it, and so isn't independent of that hybrid's."], "members": [{"member": "at neighbouring atoms of two dimers in one row (Ge–Cl and Ge–H)", "note": "Its own record lists a doubt.", "r²SCAN+rVV10": 2.38, "HSE06-D3(BJ)": 2.38, "rev-vdW-DF2": 1.93, "RPBE": 1.63, "ωB97M-V on a cluster": 2.47}, {"member": "at the two atoms of one dimer (Ge–Cl and Ge–H)", "r²SCAN+rVV10": 2.1, "HSE06-D3(BJ)": 2.08, "rev-vdW-DF2": 1.7, "RPBE": 1.38, "ωB97M-V on a cluster": 2.14}, {"member": "with both atoms from the first of two neighbouring top atoms that aren't dimerised (GeH–Cl and GeH–H)", "r²SCAN+rVV10": 1.41, "CCSD(T) on a cluster": 1.52, "HSE06-D3(BJ)": 1.42, "rev-vdW-DF2": 1.09, "RPBE": 0.72, "ωB97M-V": 1.52}, {"member": "with one atom from each of two neighbouring top atoms that aren't dimerised (GeH–Cl and GeH–H)", "r²SCAN+rVV10": 0.5, "HSE06-D3(BJ)": 0.52, "rev-vdW-DF2": 0.44, "RPBE": 0.02, "ωB97M-V on a cluster": 0.54}], "agreement": {"margin": 0.03, "all methods but RPBE and ωB97M-V on a cluster and CCSD(T) on a cluster": {"on_each_member's_sign": {"agree": 4, "disagree": 0}, "on_each_pair's_order": {"agree": 6, "disagree": 0}}, "all methods": {"on_each_member's_sign": {"agree": 3, "disagree": 0, "too_close_to_tell": 1}, "on_each_pair's_order": {"agree": 6, "disagree": 0}}, "HSE06-D3(BJ) against r²SCAN+rVV10": {"on_each_member's_sign": {"agree": 4, "disagree": 0}, "on_each_pair's_order": {"agree": 6, "disagree": 0}, "mean_difference": 0.0025, "mean_absolute_difference_as_percent_of_the_mean_size": 0.8, "mean_absolute_difference_in_changes_between_members_as_percent_of_their_mean_size": 2.1}, "rev-vdW-DF2 against r²SCAN+rVV10": {"on_each_member's_sign": {"agree": 4, "disagree": 0}, "on_each_pair's_order": {"agree": 6, "disagree": 0}, "mean_difference": -0.307, "mean_absolute_difference_as_percent_of_the_mean_size": 19.2, "mean_absolute_difference_in_changes_between_members_as_percent_of_their_mean_size": 19.7}, "RPBE against r²SCAN+rVV10": {"on_each_member's_sign": {"agree": 3, "disagree": 0, "too_close_to_tell": 1}, "on_each_pair's_order": {"agree": 6, "disagree": 0}, "mean_difference": -0.66, "mean_absolute_difference_as_percent_of_the_mean_size": 41.3, "mean_absolute_difference_in_changes_between_members_as_percent_of_their_mean_size": 13.3}, "ωB97M-V on a cluster against r²SCAN+rVV10": {"on_each_member's_sign": {"agree": 3, "disagree": 0}, "on_each_pair's_order": {"agree": 3, "disagree": 0}, "mean_difference": 0.0567, "mean_absolute_difference_as_percent_of_the_mean_size": 3.4, "mean_absolute_difference_in_changes_between_members_as_percent_of_their_mean_size": 2.7}}}]}